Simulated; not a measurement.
{"formula": "TiNi15Sn4", "space_group": "P4/mmm", "property": "electric field gradients and quadrupole couplings", "method": {"name": "r²SCAN", "program": "our DFT code", "known_error": "In our tests on 74 crystals, 83 quadrupole couplings of various elements lay typically 10% from the measured ones, and within 25% four times in five, though small ones can be far off."}, "notes": ["The gradients are for atoms at rest. Vzz is the tensor's principal value of largest size. A coupling is the size of eQVzz/h, for the isotope's tabulated quadrupole moment Q (Stone, IAEA, INDC(NDS)-0833, 2021). A site's number counts its element's sites in the structure's order.", "Spin–orbit coupling is left out, which can move the gradients at and beside Sn. In our tests it moved some heavy elements' by next to nothing, and Bi's in Bi₂Se₃ by over half."], "caution": "Some of these results are doubtful; see the notes after them.", "values": {"sites": {"Ti": {"Vzz_1e21_V_per_m2": 1.05, "asymmetry": 0.0, "Vzz_axis": "along c", "isotope": "49Ti", "quadrupole_coupling_size_MHz": 6.28, "highest_NQR_line_MHz": 1.35}, "Ni1": {"Vzz_1e21_V_per_m2": -3.94, "asymmetry": 0.0, "isotope": "61Ni", "quadrupole_coupling_size_MHz": 15.4, "highest_NQR_line_MHz": 7.72}, "Ni2": {"Vzz_1e21_V_per_m2": -4.12, "asymmetry": 0.0, "isotope": "61Ni", "quadrupole_coupling_size_MHz": 16.2, "highest_NQR_line_MHz": 8.08}, "Ni3": {"Vzz_1e21_V_per_m2": -3.77, "asymmetry": 0.0, "isotope": "61Ni", "quadrupole_coupling_size_MHz": 14.8, "highest_NQR_line_MHz": 7.38}, "Ni4": {"Vzz_1e21_V_per_m2": -4.12, "asymmetry": 0.0, "isotope": "61Ni", "quadrupole_coupling_size_MHz": 16.1, "highest_NQR_line_MHz": 8.06}, "Ni5": {"Vzz_1e21_V_per_m2": -3.92, "asymmetry": 0.24, "isotope": "61Ni", "quadrupole_coupling_size_MHz": 15.4, "highest_NQR_line_MHz": 7.75}, "Ni6": {"Vzz_1e21_V_per_m2": -4.29, "asymmetry": 0.02, "isotope": "61Ni", "quadrupole_coupling_size_MHz": 16.8, "highest_NQR_line_MHz": 8.41}, "Sn1": {"Vzz_1e21_V_per_m2": 0.88, "asymmetry": 0.0}, "Sn2": {"Vzz_1e21_V_per_m2": 0.14, "asymmetry": 0.0}}}, "structure": {"cell": {"a": 3.672, "c": 18.252}, "sites": [["Ti", "1a", 0, 0, 0], ["Ni", "1c", 0.5, 0.5, 0], ["Ni", "2e", 0, 0.5, 0.5], ["Ni", "2h", 0.5, 0.5, 0.1962], ["Ni", "2h", 0.5, 0.5, 0.3983], ["Ni", "4i", 0, 0.5, 0.0936], ["Ni", "4i", 0, 0.5, 0.297], ["Sn", "2g", 0, 0, 0.1957], ["Sn", "2g", 0, 0, 0.3987]], "relaxed_in": "r²SCAN", "starting_structure": "a calculated one from the Alexandria database"}, "ground_state": {"method": "r²SCAN", "program": "our DFT code", "energy_above_hull_meV_per_atom": 5, "magnetic_order": "none"}, "notes_on_the_results": {"notes": ["The gradient at Ni1, Ni2, Ni3, Ni4, Ni5 and Ni6 is less sure than the known error says. In our repeats of gradients over 0.3 × 10²¹ V/m² that passed our other checks, our DFT code's and VASP's sizes differed by over a quarter at 17 of 48 sites of Ni and 12 of 44 of Ir, against 4% of all others.", "At Ni1, Ni2, Ni3, Ni4, Ni5, Ni6, Sn1 and Sn2, a coarser mesh of k-points may change the gradient by up to a quarter, or by 0.04 × 10²¹ V/m² where it is small."]}, "run_times": {"this_property": ["Our DFT code, r²SCAN single point with electric field gradients, 2 runs (20 atoms): 43 s (864 k-points) and 45 s (392 k-points) on 16 vCPUs (Intel Xeon)."]}}